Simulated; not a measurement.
{"material": "amorphous Y₂O₃", "defect": "interstitial Mg", "method": "These results are calculated by density functional theory, in the hybrid HSE06 unless a key names another functional. The film is modelled by 6 periodic cells, with no surface, which were chosen from 12 for a low energy and a wide gap. First the learned potential PET-MAD-S 1.6 quenched them from the melt at about 600 K/ps, with springs to keep hot anions from pairing. r²SCAN then aged each by keeping whichever of over 100 local disturbances lowered it, and r²SCAN+rVV10 relaxed it to zero stress. Plain r²SCAN then relaxed its atoms once more. Each site is a random hollow of a cell. The film only relaxes about the defect, and isn't melted or annealed with it, so an impurity that was there during growth may be bonded otherwise. The search can move the defect by a bond or more, and to another place at each charge. Our plane-wave PAW DFT code relaxed each charge at fixed volume and spin, first in r²SCAN (500 eV) from distorted starts and from the neighbouring charges' structures, and then in HSE06 (450 eV) from the best of those, at the k-point (¼, ¼, ¼), with Γ too for the band edges. Spin–orbit coupling and zero-point motion are left out. Charged cells have Kumagai and Oba's correction, and vertical levels that of Gake et al., both in our own code, with the film's dielectric constants from perturbation theory in r²SCAN, at Γ in one to three of its cells.", "known_error": "In our tests, mostly on vacancies, H and main-group guests in oxides and nitrides, a site's thermodynamic level in HSE06 moved by 0.05 eV in VASP at the same structures (root mean square), by 0.2 in a cell four times as large, and by 0.2 with 60% more starts, which moved a mean of six sites by 0.1. Most hardly moved, and a few by 1 eV or more. Those starts moved HSE06's vertical levels by 0.4 eV, and formation energies in both HSE06 and r²SCAN by 0.2, apart from two sites in Si₃N₄. Where we compared them, HSE06's gaps of such cells lay from about 1.5 eV under measured ones (SiO₂ and AlN) to about 1 over (Nb₂O₅), so whether a level near an edge is in a real film's gap isn't settled.", "check_against_measurements": "In HSE06, eleven vertical levels in amorphous oxides were 0.9 eV from measured absorption, photoemission and detrapping energies (root mean square), which misses our bar of 0.6, though an absorption also has the attraction that these leave out. The error in a change was 1.2 eV, against 2.1 for predicting none. HSE06's thermodynamic levels in two silicate glasses failed against redox potentials in melts: under 80% of pairs were in order, and changes were worse than predicting none. A melt compensates each charge and these cells don't, and the errors follow the defect's charge, by about 1 eV for each unit.", "definitions": "A level is the Fermi level at which two relaxed charges are equal in energy, whatever barrier lies between them. A vertical level keeps the atoms of its first charge, and has no attraction between electron and hole. Each method's edges are its own highest filled and lowest empty levels of the same cell with nothing added. They can be tail states, and they and the film's own traps can lie on the miscoordinated atoms that a fast quench leaves. U is the level at which a charge gains an electron less that at which it loses one. It is given only at sites where every carrier is on or beside the defect, and the spin on the Mg changes in both steps with no bond between anions made or broken, so its mean needn't be the difference of the mean levels. A carrier counts as spread if under about half of it lies in a sphere of 15 atoms' volume. So small a cell can't hold a shallow, hydrogen-like state. A state with no unpaired electron is spin-restricted. Each method has its own state of each charge, which is the lowest that it found, except that one with a spread carrier has to be 0.7 eV lower to count, and one with a carrier trapped elsewhere 0.5 eV. Charges that weren't tried can be lower, as the film itself can trap further carriers. A bond is any contact within 0.45 Å of the covalent radii's sum that no third atom bridges at over 80°. Formation energies have the Fermi level at the method's own valence edge, and exchange atoms with hcp Mg. They leave out what the glass itself gained, where undoing the defect shows a gain. If the Mg held all the change, its formal valence would be the charge. An atom's spin or share is that in its Voronoi cell.", "charges_tried": ["+2", "+1", "0"], "site": "3 of 6", "place_angstrom": [3.02, 1.88, 9.79], "the_host_cells_atoms_by_number_of_bonds_in_r2scan": {"O": {"3": 8, "4": 50, "5": 5}, "Y": {"5": 8, "6": 29, "7": 5}}, "structure_before_relaxing_made_from_the_r2scan_host": {"lattice_angstrom": [[11.461, 0.265, 0.094], [0.265, 11.883, 0.125], [0.094, 0.125, 11.383]], "positions_angstrom": {"O1": [6.71, 1.31, 3.44], "O2": [4.58, 6.41, 10.09], "O3": [4.72, 5.18, 1.33], "O4": [3.62, 2.58, 8.12], "O5": [1.41, 2.02, 0.9], "O6": [9.84, 6.15, 3.15], "O7": [6.94, 0.76, 10.71], "O8": [3.59, 11.79, 5.67], "O9": [6.37, 10.37, 5.08], "O10": [2.15, 11.18, 8.25], "O11": [0.48, 10.54, 5.51], "O12": [2.15, 4.86, 11.24], "O13": [4.15, 1.92, 2.2], "O14": [1.6, 4.61, 2.91], "O15": [4.21, 11.12, 2.87], "O16": [2.88, 2.6, 5.21], "O17": [5.67, 2.54, 5.7], "O18": [8.7, 9.06, 3.64], "O19": [7.42, 6.36, 9.62], "O20": [11.04, 9.71, 8.73], "O21": [11.28, 8.02, 6.42], "O22": [7.31, 3.06, 0.83], "O23": [10.63, 5.05, 0.71], "O24": [3.86, 7.91, 2.62], "O25": [1.41, 9.98, 10.68], "O26": [9.98, 2.4, 0.68], "O27": [8.78, 3.75, 6.61], "O28": [8.49, 0.6, 5.7], "O29": [8.32, 6.71, 6.5], "O30": [1.1, 4.23, 8.65], "O31": [-0.27, 1.74, 9.38], "O32": [0.36, 8.18, 3.08], "O33": [2.91, 9.12, 5.62], "O34": [4.68, 5.31, 4.42], "O35": [1.42, 7.47, 0.61], "O36": [7.16, 11.08, 1.8], "O37": [1.02, 0.93, 3.74], "O38": [6.87, 3.22, 9.31], "O39": [7.2, 8.75, 0.53], "O40": [5.21, 5.1, 7.82], "O41": [10.17, 2.69, 3.69], "O42": [10.24, 11.42, 3.48], "O43": [10.7, 6.84, 9.01], "O44": [4.76, 9.11, 8.6], "O45": [5.89, 11.78, 7.91], "O46": [9.0, 0.25, 9.08], "O47": [8.81, 9.64, 6.3], "O48": [10.35, 11.24, 0.39], "O49": [10.15, 7.96, 0.41], "O50": [6.57, 7.58, 3.22], "O51": [7.8, 4.4, 3.88], "O52": [0.31, 1.78, 6.39], "O53": [4.58, 9.03, 11.45], "O54": [4.51, 3.21, 10.85], "O55": [9.44, 4.22, 9.52], "O56": [1.48, 11.01, 1.97], "O57": [2.05, 7.65, 8.48], "O58": [11.37, 4.82, 5.98], "O59": [4.24, 12.1, 10.81], "O60": [2.87, 5.96, 6.44], "O61": [7.75, 5.72, 1.06], "O62": [5.25, 7.91, 6.1], "O63": [7.92, 9.5, 9.15], "Y64": [11.04, 1.03, 2.0], "Y65": [9.46, 8.31, 7.87], "Y66": [5.46, 9.4, 2.04], "Y67": [8.03, 11.24, 3.84], "Y68": [7.23, 8.31, 5.23], "Y69": [8.01, 11.31, 7.62], "Y70": [7.66, 2.53, 5.04], "Y71": [4.81, 10.2, 6.58], "Y72": [10.77, 3.45, 7.81], "Y73": [10.59, 9.27, 4.7], "Y74": [9.08, 3.98, 2.0], "Y75": [9.42, 5.37, 5.15], "Y76": [1.3, 9.39, 7.14], "Y77": [3.5, 6.97, 0.63], "Y78": [10.61, 0.78, 5.13], "Y79": [6.14, 5.49, 2.93], "Y80": [0.55, 7.94, 10.06], "Y81": [7.42, 4.87, 7.98], "Y82": [0.34, 3.37, 10.84], "Y83": [11.73, 9.68, 1.36], "Y84": [3.05, 3.69, 1.46], "Y85": [4.22, 4.07, 6.13], "Y86": [2.85, 0.4, 1.17], "Y87": [11.43, 11.69, 9.73], "Y88": [4.18, 7.09, 7.9], "Y89": [8.35, 10.78, 11.15], "Y90": [3.31, 4.37, 9.44], "Y91": [0.86, 6.01, 7.26], "Y92": [8.53, 7.68, 1.98], "Y93": [6.23, 4.71, 11.03], "Y94": [2.33, 1.22, 7.0], "Y95": [0.31, 6.13, 2.0], "Y96": [6.3, 8.26, 10.08], "Y97": [3.45, 10.3, 9.93], "Y98": [6.14, 1.29, 1.32], "Y99": [5.28, 1.55, 9.31], "Y100": [0.92, 3.1, 4.39], "Y101": [3.65, 7.23, 4.65], "Y102": [4.55, 1.22, 4.29], "Y103": [9.39, 6.13, 10.63], "Y104": [8.68, 2.21, 10.31], "Y105": [2.3, 10.75, 4.1], "Mg106": [3.02, 1.88, 9.79]}}, "gap_in_hse06_ev": 5.29, "gap_in_r2scan_ev": 4.3, "levels": [{"charges": "+2/+1", "above_valence_edge_in_hse06_ev": 4.84, "below_conduction_edge_in_hse06_ev": 0.45, "above_valence_edge_in_r2scan_ev": 4.07, "notes_on_hse06": ["Here the spin changes on the atoms beside the Mg, and hardly on the Mg itself."]}, {"charges": "+1/0", "above_valence_edge_in_hse06_ev": 4.54, "below_conduction_edge_in_hse06_ev": 0.75, "above_valence_edge_in_r2scan_ev": 4.01, "notes_on_hse06": ["Here the spin changes on the atoms beside the Mg, and hardly on the Mg itself."]}, {"charges": "+2/0", "above_valence_edge_in_hse06_ev": 4.69, "below_conduction_edge_in_hse06_ev": 0.6, "above_valence_edge_in_r2scan_ev": 4.04}], "vertical_levels": [{"from_charge": "0", "to_charge": "+1", "above_valence_edge_in_hse06_ev": 3.11, "below_conduction_edge_in_hse06_ev": 2.18}], "states_in_hse06": [{"charge": "+2", "unpaired_electrons": 0, "lowest_of_the_charges_tried_at_fermi_levels": "below 4.69 eV", "formation_energy_in_r2scan_ev": -6.19, "correction_included_in_hse06_ev": 0.41, "bonds_of_the_added_Mg": "O at 1.91, O at 1.94, O at 1.95, O at 1.99 Å", "unpaired_electrons_tried_in_either_method": [0], "starts": {"HSE06": 1, "r²SCAN": 10}, "largest_force_ev_per_angstrom": 0.016, "relaxed_positions_of_atoms_that_moved_over_0.15_angstrom": {"O1": [6.46, 1.43, 3.61], "O2": [4.67, 6.47, 10.24], "O4": [3.48, 2.36, 8.18], "O5": [1.95, 2.32, -0.12], "O6": [10.0, 6.7, 3.49], "O7": [6.96, 0.79, 10.51], "O8": [3.38, 11.5, 5.38], "O9": [6.1, 10.27, 4.77], "O10": [2.64, 10.83, 7.94], "O11": [0.43, 10.41, 5.32], "O12": [2.24, 5.16, 11.38], "O13": [4.15, 1.88, 2.01], "O14": [1.67, 4.85, 3.0], "O15": [4.04, 11.07, 2.68], "O16": [3.03, 2.41, 5.14], "O17": [6.12, 3.0, 6.73], "O18": [8.55, 9.18, 3.56], "O21": [11.17, 7.9, 6.39], "O23": [10.64, 5.18, 0.9], "O24": [3.65, 8.16, 2.83], "O25": [1.31, 10.08, 10.61], "O26": [10.2, 2.47, 0.54], "O31": [0.72, 1.32, 8.75], "O32": [0.57, 8.5, 3.06], "O33": [2.88, 8.78, 5.63], "O34": [4.95, 5.07, 4.6], "O35": [1.42, 7.64, 0.6], "O36": [7.0, 11.26, 1.78], "O37": [1.43, 1.9, 2.5], "O38": [7.13, 3.45, 9.38], "O40": [4.95, 5.04, 8.07], "O41": [10.31, 2.53, 3.62], "O42": [10.07, 11.54, 3.39], "O45": [5.99, 11.85, 7.67], "O46": [9.25, 0.81, 8.7], "O48": [10.2, 11.36, 0.24], "O50": [6.46, 7.42, 3.25], "O51": [8.04, 4.37, 3.9], "O52": [0.37, 1.69, 5.98], "O54": [4.78, 3.2, 10.7], "O55": [9.93, 4.07, 9.63], "O56": [1.31, 11.1, 2.04], "O59": [3.86, 12.09, 10.64], "O63": [8.0, 9.64, 9.27], "Y67": [7.86, 11.32, 3.85], "Y70": [7.56, 2.59, 5.22], "Y72": [10.91, 3.24, 7.71], "Y73": [10.49, 9.06, 4.61], "Y75": [9.53, 5.45, 5.26], "Y76": [1.28, 9.32, 7.0], "Y78": [10.44, 0.62, 5.1], "Y79": [6.25, 5.3, 2.97], "Y81": [7.23, 4.85, 7.77], "Y82": [0.37, 3.72, 10.79], "Y83": [11.61, 9.8, 1.26], "Y85": [4.17, 3.95, 6.27], "Y86": [2.66, 0.48, 1.15], "Y89": [8.22, 10.78, 11.28], "Y90": [3.34, 4.39, 9.61], "Y94": [2.25, 0.97, 6.77], "Y95": [0.36, 6.34, 2.08], "Y98": [6.07, 1.42, 1.13], "Y99": [5.58, 1.84, 8.85], "Y101": [3.86, 7.01, 4.7], "Y102": [4.33, 0.87, 3.98], "Y105": [2.36, 9.93, 3.77], "Mg106": [2.44, 1.51, 9.64]}}, {"charge": "+1", "unpaired_electrons": 1, "carriers": "on or beside the defect", "formation_energy_in_r2scan_ev": -2.12, "correction_included_in_hse06_ev": 0.16, "bonds_of_the_added_Mg": "O at 2.00, O at 2.04, O at 2.17, O at 2.23, O at 2.25 Å", "atoms_with_most_spin": [{"atom": "Y97", "spin": 0.19, "from_the_added_atom_angstrom": 3.2, "bonds": "O at 2.22, O at 2.24, O at 2.25, O at 2.29, O at 2.41 Å"}, {"atom": "Y99", "spin": 0.14, "from_the_added_atom_angstrom": 3.3, "bonds": "O at 2.18, O at 2.27, O at 2.28, O at 2.30, O at 2.44, O at 3.00 Å"}, {"atom": "Y94", "spin": 0.12, "from_the_added_atom_angstrom": 3.1, "bonds": "O at 2.17, O at 2.24, O at 2.26, O at 2.29, O at 2.48, O at 2.50 Å"}, {"atom": "Mg106", "spin": 0.12}], "other_minima": [{"uncorrected_energy_over_this_in_hse06_ev": -0.35, "unpaired_electrons": 1, "carriers": "some trapped elsewhere in the film"}], "unpaired_electrons_tried_in_either_method": [1], "starts": {"HSE06": 3, "r²SCAN": 21}, "largest_force_ev_per_angstrom": 0.024, "relaxed_positions_of_atoms_that_moved_over_0.15_angstrom": {"O1": [6.49, 1.32, 3.93], "O2": [4.59, 6.57, 10.16], "O5": [1.75, 2.17, 0.42], "O6": [9.98, 6.71, 3.47], "O7": [6.97, 0.71, 10.33], "O8": [3.75, 11.67, 5.99], "O9": [6.19, 10.22, 4.68], "O10": [1.99, 10.99, 8.24], "O11": [0.53, 10.3, 5.21], "O12": [2.19, 5.04, 11.25], "O15": [3.96, 11.02, 3.01], "O16": [3.11, 2.45, 5.29], "O17": [6.24, 3.04, 6.66], "O18": [8.5, 9.12, 3.48], "O20": [10.92, 9.83, 8.6], "O21": [11.14, 7.88, 6.37], "O22": [7.18, 2.93, 0.8], "O23": [10.58, 5.01, 0.9], "O24": [3.65, 8.12, 2.8], "O26": [10.07, 2.35, 0.48], "O27": [8.98, 3.81, 6.66], "O28": [8.76, 0.54, 5.63], "O31": [0.97, 1.61, 9.21], "O32": [0.59, 8.32, 3.04], "O33": [2.9, 8.75, 5.67], "O34": [4.87, 5.08, 4.5], "O36": [6.91, 11.32, 1.73], "O37": [0.88, 1.33, 3.25], "O38": [7.02, 3.43, 9.37], "O40": [5.07, 5.22, 7.99], "O41": [9.61, 2.14, 3.4], "O42": [10.15, 11.18, 3.32], "O44": [4.8, 9.22, 8.7], "O45": [6.53, 11.87, 7.47], "O46": [9.57, 1.03, 8.65], "O48": [10.19, 11.27, 0.23], "O50": [6.4, 7.37, 3.28], "O51": [8.05, 4.41, 3.9], "O52": [0.43, 1.66, 6.17], "O55": [9.88, 4.06, 9.63], "O56": [1.24, 10.91, 2.02], "O58": [11.49, 4.7, 5.96], "O59": [4.06, 12.15, 11.32], "O62": [5.4, 7.91, 6.24], "O63": [8.0, 9.58, 9.27], "Y64": [10.69, 0.85, 1.87], "Y66": [5.45, 9.49, 2.2], "Y69": [8.58, 11.36, 7.65], "Y70": [7.83, 2.5, 5.15], "Y71": [5.14, 10.29, 6.7], "Y72": [10.87, 3.21, 7.75], "Y73": [10.47, 9.05, 4.54], "Y74": [8.99, 3.71, 1.91], "Y75": [9.56, 5.47, 5.24], "Y78": [10.8, 0.63, 4.86], "Y79": [6.24, 5.25, 2.94], "Y81": [7.28, 4.88, 7.76], "Y82": [0.39, 3.54, 10.75], "Y83": [11.54, 9.65, 1.26], "Y85": [4.29, 4.02, 6.26], "Y86": [2.48, 0.49, 1.63], "Y87": [11.62, 11.76, 9.62], "Y88": [4.12, 7.24, 7.9], "Y89": [8.21, 10.74, 11.26], "Y90": [3.33, 4.59, 9.43], "Y94": [2.34, 1.07, 7.19], "Y97": [3.47, 10.42, 10.06], "Y98": [5.68, 1.27, 0.78], "Y99": [5.73, 1.76, 8.5], "Y100": [1.24, 3.1, 4.46], "Y101": [3.99, 7.07, 4.71], "Y102": [4.44, 0.85, 4.22], "Y105": [2.26, 9.71, 3.74], "Mg106": [2.92, 1.74, 10.16]}}, {"charge": "0", "unpaired_electrons": 0, "carriers": "on or beside the defect", "lowest_of_the_charges_tried_at_fermi_levels": "above 4.69 eV", "formation_energy_in_r2scan_ev": 1.89, "bonds_of_the_added_Mg": "O at 2.01, O at 2.05, O at 2.11, Y at 3.02 Å", "other_minima": [{"uncorrected_energy_over_this_in_hse06_ev": 0.38, "unpaired_electrons": 2, "carriers": "some trapped elsewhere in the film"}], "unpaired_electrons_tried_in_either_method": [0, 2], "starts": {"HSE06": 3, "r²SCAN": 32}, "largest_force_ev_per_angstrom": 0.015, "relaxed_positions_of_atoms_that_moved_over_0.15_angstrom": {"O1": [6.49, 1.4, 3.74], "O4": [3.69, 2.79, 8.06], "O5": [1.83, 2.01, 0.39], "O6": [9.92, 6.73, 3.44], "O7": [6.82, 0.87, 10.56], "O8": [3.74, 11.89, 6.22], "O10": [1.91, 11.02, 8.32], "O11": [0.56, 10.32, 5.27], "O13": [4.03, 2.02, 2.4], "O15": [3.93, 11.13, 3.32], "O16": [3.1, 2.58, 5.23], "O17": [6.23, 3.04, 6.58], "O18": [8.51, 9.16, 3.52], "O21": [11.2, 7.9, 6.38], "O23": [10.6, 4.92, 0.87], "O24": [3.72, 8.26, 2.76], "O26": [10.05, 2.27, 0.5], "O27": [8.96, 3.84, 6.63], "O28": [8.73, 0.6, 5.71], "O30": [1.2, 4.3, 8.56], "O31": [0.32, 1.66, 9.09], "O32": [0.62, 8.28, 3.1], "O33": [3.02, 8.88, 5.75], "O34": [4.84, 5.13, 4.42], "O36": [7.02, 11.33, 1.8], "O37": [0.82, 1.33, 3.31], "O38": [7.0, 3.46, 9.36], "O39": [7.09, 8.92, 0.56], "O40": [5.1, 5.26, 7.96], "O41": [9.58, 2.1, 3.42], "O42": [10.18, 11.17, 3.45], "O44": [4.73, 9.25, 8.71], "O45": [6.36, 11.87, 7.64], "O46": [9.11, 0.44, 9.12], "O48": [10.2, 11.15, 0.39], "O49": [10.12, 7.81, 0.51], "O50": [6.47, 7.27, 3.41], "O51": [8.08, 4.4, 3.89], "O52": [0.41, 1.75, 6.19], "O55": [9.81, 4.06, 9.64], "O56": [1.26, 10.87, 2.08], "O59": [4.32, 11.79, 11.92], "O60": [2.99, 5.98, 6.34], "O62": [5.44, 7.92, 6.27], "Y64": [10.66, 0.77, 1.92], "Y66": [5.19, 9.91, 1.81], "Y69": [8.37, 11.27, 7.6], "Y70": [7.83, 2.53, 5.13], "Y71": [4.98, 10.29, 6.72], "Y72": [10.9, 3.4, 7.72], "Y73": [10.48, 9.07, 4.58], "Y74": [9.06, 3.71, 1.94], "Y75": [9.53, 5.52, 5.21], "Y78": [10.79, 0.65, 4.94], "Y79": [6.28, 5.21, 2.92], "Y81": [7.29, 4.9, 7.76], "Y83": [11.58, 9.59, 1.3], "Y86": [2.45, 0.54, 1.89], "Y88": [4.13, 7.24, 7.89], "Y89": [8.22, 10.89, 11.09], "Y91": [0.97, 6.02, 7.15], "Y92": [8.32, 7.69, 1.97], "Y94": [2.25, 1.17, 7.45], "Y97": [3.4, 10.43, 10.08], "Y98": [5.85, 1.36, 1.18], "Y99": [5.65, 1.8, 8.58], "Y100": [1.22, 3.14, 4.48], "Y101": [4.15, 7.16, 4.65], "Y102": [4.45, 0.98, 4.42], "Y105": [2.25, 9.7, 3.81], "Mg106": [3.39, 1.48, 10.56]}}]}